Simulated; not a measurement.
{"formula": "TaVMoFe", "space_group": "F-43m", "property": "relaxed structure and formation energy", "method": {"name": "r²SCAN", "program": "dft", "known_error": "On magnetic metals in our tests, it missed measured formation enthalpies by 0.08 eV per atom and volumes by 2% on average. Its competing phases and elements may have used any of our builds. Put on one zero, their energies agreed within 0.13 meV per atom in nine of ten, but about one magnetic run in fifty ended in another state."}, "notes": ["A learned potential took the relaxation's first steps, and DFT finished it. No distortion of lower symmetry was looked for, except any that an order of spins or orbitals brings, so the crystal may be unstable against one.", "The values with spin–orbit coupling rest on a further run, with no atom moved and the spins started along c. All the others leave it out.", "The hull is built from a list of measured and predicted phases of these elements, in the same method. Most of those were relaxed by a learned potential and then loosely by DFT, which in a few left the potential's cell as it was.", "In our tests the cohesive energies of 22 transition metals missed by 0.4 eV per atom on average, and a compound carries its elements' errors in proportion.", "The states at the Fermi level are averaged over about 0.1 eV.", "Our list of phases has no other structure of this formula, so none was compared.", "r²SCAN puts the magnetic metals Cr, Fe and Co too low in energy beside many of their compounds, so one that has been made can seem unstable, most of all where that element is among its competing phases. In our tests, the formation energies of CoSb, Co₂P, Zr₂Co, HfCo₂, FeGe, FeSi and Cr₃Si lay about 0.1 to 0.2 eV per atom above measured ones, but those of Pt's alloys with Cr or Fe (CrPt₃, FePt, FePt₃ and Fe₃Pt) lay about as far below.", "r²SCAN can give a metal moments that are too large, or that the real one lacks, and can choose the wrong order."], "structure": {"cell": {"a": 6.161}, "sites": [["Ta", "4a", 0, 0, 0], ["V", "4b", 0.5, 0.5, 0.5], ["Mo", "4c", 0.25, 0.25, 0.25], ["Fe", "4d", 0.75, 0.75, 0.75]], "relaxed_in": "r²SCAN", "before_relaxation": {"source": "a calculated one from the Alexandria database", "space_group": "F-43m", "cell": {"a": 6.129}, "sites": [["Ta", "4a", 0, 0, 0], ["V", "4b", 0.5, 0.5, 0.5], ["Mo", "4c", 0.25, 0.25, 0.25], ["Fe", "4d", 0.75, 0.75, 0.75]]}}, "values": {"formation_energy_eV_per_atom": -0.036, "energy_above_hull_meV_per_atom": 131, "cohesive_energy_eV_per_atom": 5.77, "band_gap_eV": 0.0, "states_at_fermi_level_per_eV_per_atom": 0.57, "unenhanced_sommerfeld_coefficient_mJ_per_K2_per_mol_of_atoms": 1.34, "density_g_per_cm3": 10.9, "volume_Å3_per_atom": 14.62, "magnetic_order": "ferrimagnetic", "kind_of_order_is_decided_in_this_method": true, "net_moment_μB_per_formula_unit": 0.7, "formation_energy_with_spin_orbit_eV_per_atom": -0.039, "band_gap_with_spin_orbit_eV": 0.0, "states_at_fermi_level_with_spin_orbit_per_eV_per_atom": 0.56, "dimensions_of_bonding": 3, "is_polar": false, "nearest_neighbours_Å": {"Ta–Fe": 2.67, "Ta–Mo": 2.67, "V–Mo": 2.67}, "neighbours": {"Ta": "4 Mo at 2.67 Å, 4 Fe at 2.67 Å and 6 V at 3.08 Å", "V": "4 Mo at 2.67 Å, 4 Fe at 2.67 Å and 6 Ta at 3.08 Å", "Mo": "4 Ta at 2.67 Å, 4 V at 2.67 Å and 6 Fe at 3.08 Å", "Fe": "4 Ta at 2.67 Å, 4 V at 2.67 Å and 6 Mo at 3.08 Å"}, "lowest_mixture_of_other_formulas": [{"formula": "VFe2", "space_group": "I4/mmm", "share_of_atoms": 0.375, "formation_energy_eV_per_atom": -0.127, "structure_is_by_analogy": true}, {"formula": "Ta2V3Mo", "space_group": "R-3m", "share_of_atoms": 0.25, "formation_energy_eV_per_atom": -0.18, "structure_is_from": "Alexandria"}, {"formula": "Ta2Mo3", "space_group": "I4/mmm", "share_of_atoms": 0.208, "formation_energy_eV_per_atom": -0.199, "structure_is_from": "Alexandria"}, {"formula": "TaMo", "space_group": "Pm-3m", "share_of_atoms": 0.167, "formation_energy_eV_per_atom": -0.199, "structure_is_from": "OQMD"}], "energy_above_that_mixture_meV_per_atom": 131}, "notes_on_the_results": {"notes": ["The formation energy is relative to bcc Ta, bcc V, bcc Mo and ferromagnetic bcc Fe."]}, "run_times": {"relaxation_and_ground_state": ["The learned potential PET-OMat, first guess at the structure, which DFT may not use (4 atoms): 12 s on 4 vCPUs (AMD EPYC).", "r²SCAN single point, 2 runs (4 atoms, spin-polarised): 19 s (6×6×6 k-mesh) and 88 s (8×8×8 k-mesh, light settings) on 4 vCPUs (Intel Xeon).", "r²SCAN relaxation (4 atoms, 9×9×9 k-mesh, spin-polarised, 6 steps): 11 s on 4 vCPUs (AMD EPYC).", "r²SCAN relaxation, 4 runs (spin-polarised): from 11 s to 31 s (both of those: 8 atoms, 392 k-points, 7 steps) on 16 vCPUs, summing to 86 s.", "r²SCAN single point, 12 runs (light settings): from 4 s (4 atoms, 8×8×8 k-mesh) to 62 s (16 atoms, 128 k-points, spin-polarised) on 4 vCPUs, summing to 3.4 min.", "r²SCAN single point, 2 runs (spin-polarised): 12 s (16 atoms, 128 k-points, light settings) and 25 s (8 atoms, 864 k-points) on 16 vCPUs.", "r²SCAN single point with band energies (4 atoms, 15×15×15 k-mesh, bands at 132 k-points, spin-polarised): 36 s on 4 vCPUs (Intel Xeon).", "r²SCAN single point with density of states (4 atoms, 13×13×13 k-mesh, spin-polarised): 24 s on 4 vCPUs (Intel Xeon).", "r²SCAN+SOC single point with density of states (4 atoms, 13×13×13 k-mesh): 48 s on 16 vCPUs (Intel Xeon).", "Together these used 72 vCPU-minutes."]}}